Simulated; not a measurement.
{"material": "amorphous Zr₅₃La₂₆Ti₁₂Si₉ oxide", "nominal_atomic_percent": {"La": 9.06, "O": 65.16, "Si": 3.14, "Ti": 4.18, "Zr": 18.47}, "how_its_cells_were_made": "The learned potential PET-MAD-S 1.6 cooled 6 melts of about 100 atoms (starting temperature 3800 to 4400 K) at 83 to 98 K/ps, with its pressure corrected to DFT's, to 45% of their starting temperature, and then to 300 K in a few ps. VASP, in r²SCAN+rVV10 without spin, then relaxed each glass's atoms and volume at 0 K. Springs kept the hot anions from pairing. So fast a quench leaves more disorder than a real glass has, and the composition may really crystallise or unmix.", "cell": "Number 6 of 6. One cell's values scatter about the glass's.", "atoms_in_the_cell": {"La": 8, "O": 64, "Si": 3, "Ti": 4, "Zr": 19}, "structure": {"method": "A learned potential's quench, last relaxed in r²SCAN+rVV10 by our DFT code.", "cubic_cell_side_angstrom": 10.949, "positions_angstrom": {"La": [[5.38, 10.64, 0.75], [10.71, 2.72, 1.35], [2.29, 7.52, 10.24], [3.24, 8.31, 3.22], [8.67, 10.8, 2.64], [10.38, 7.23, 2.23], [4.91, 3.94, 5.14], [1.25, 4.65, 4.72]], "O": [[8.25, 6.87, 5.25], [8.87, 10.6, 8.81], [5.05, 10.47, 7.72], [5.89, 9.78, 4.52], [4.99, 3.31, 9.31], [3.06, 8.01, 5.52], [3.69, 5.02, 3.34], [5.72, 6.96, 5.48], [2.08, 3.37, 9.47], [8.96, 6.84, 0.16], [1.36, 8.96, 1.84], [10.92, 1.52, 7.59], [3.62, 4.5, 0.65], [7.46, 5.49, 8.94], [8.13, 1.53, 0.64], [0.21, 0.43, 2.1], [5.93, 7.74, 8.07], [1.28, 3.97, 2.4], [7.57, 4.41, 5.91], [9.5, 4.12, 7.77], [3.83, 2.81, 7.07], [3.08, 8.45, 8.0], [3.97, 10.64, 2.85], [10.17, 5.38, 3.92], [9.98, 3.93, 10.34], [1.01, 10.3, 10.58], [5.53, 5.27, 7.36], [9.37, 10.86, 4.83], [6.95, 9.05, 10.32], [1.27, 3.89, 7.09], [7.71, 9.05, 6.63], [6.29, 4.26, 3.2], [9.32, 2.53, 5.67], [8.95, 8.69, 3.73], [3.87, 1.02, 9.48], [5.62, 6.68, 0.06], [6.58, 1.16, 3.06], [1.71, 10.48, 4.82], [0.33, 6.0, 8.72], [6.41, 4.37, 0.53], [7.88, 6.51, 2.6], [6.99, 9.26, 2.02], [3.16, 5.31, 6.25], [0.97, 2.13, 4.35], [3.84, 9.41, 10.4], [1.99, 10.74, 7.91], [7.54, 2.45, 7.85], [6.53, 0.6, 9.41], [1.5, 6.56, 3.23], [5.2, 1.96, 0.91], [0.26, 7.58, 6.29], [10.76, 10.09, 6.71], [2.38, 1.71, 1.3], [9.87, 9.4, 1.08], [3.56, 5.84, 8.84], [5.46, 7.33, 2.7], [0.4, 8.55, 8.7], [3.35, 6.89, 1.33], [9.17, 7.15, 7.91], [3.89, 1.92, 4.13], [5.79, 1.49, 5.88], [10.45, 1.49, 9.97], [8.74, 3.39, 2.58], [0.87, 6.09, 0.62]], "Si": [[8.47, 3.32, 6.78], [10.8, 7.29, 7.86], [0.41, 10.06, 1.12]], "Ti": [[3.56, 10.26, 8.83], [5.36, 0.58, 4.28], [2.12, 5.49, 1.8], [2.93, 4.19, 7.82]], "Zr": [[3.53, 2.6, 10.88], [2.37, 1.0, 3.23], [5.53, 5.21, 9.54], [0.04, 10.7, 8.82], [0.22, 3.19, 8.7], [7.19, 7.65, 0.78], [8.37, 1.43, 9.59], [6.87, 9.6, 8.43], [6.89, 2.86, 1.73], [1.76, 9.25, 6.45], [4.19, 7.0, 6.96], [10.78, 1.05, 5.61], [5.36, 1.69, 7.92], [9.39, 8.89, 5.68], [5.03, 5.49, 1.87], [8.31, 4.98, 3.9], [6.83, 8.04, 4.01], [9.33, 5.65, 9.6], [7.21, 6.48, 6.97]]}}, "density": {"method": "The volume that VASP's r²SCAN+rVV10 gave after the learned potential's quench.", "known_error": "It was 4% from the measured density (root mean square) in 45 oxide glasses and dense films.", "g_per_cm3": 5.24}, "thermal_conductivity": {"method": "Calculated by the harmonic theory of Allen and Feldman, in r²SCAN+rVV10 without spin, by our plane-wave PAW DFT code. That relaxed the cell's atoms again at its volume, to 0.003 eV/Å, and found its force constants by perturbation theory, at 500 eV and Γ. They were interpolated to 4×4×4 wavevectors, with the long-ranged forces of the Born charges. A mode's diffusivity sums its couplings to the others by the heat flux, and we gave that sum's delta function a Gaussian's standard deviation of 1.1 meV, which is four spacings of the lower half of the modes. The modes have Bose–Einstein statistics, and the structure is frozen at every temperature. Anharmonicity, the long free paths of sound waves, any electrons' heat and a film's interfaces are left out.", "known_error": "It usually reads low, and it failed its check on films. For about 55 bulk oxide glasses at room temperature, it gave a median 0.8 of the measured value, and 0.65 to 1.1 for eight in ten. About a quarter of those were measured as diffusivities, which we multiplied by our own heat capacities. For 19 oxide and nitride films the median was 0.8 too, but that range was 0.5 to 1.6, and it predicted the changes between one laboratory's films no better than assuming none. In–Zn and In–Ga–Zn oxides read 0.45 to 0.75, and no oxide of Hf or Zr could be checked. Other temperatures are nearly unchecked, and the cold values can be much lower still, as Si₃N₄'s was at 100 K.", "at_300_k_w_per_m_k": 0.886, "along_x_y_and_z_at_300_k_w_per_m_k": [0.879, 0.892, 0.888], "by_temperature_w_per_m_k": {"100 K": 0.449, "150 K": 0.621, "200 K": 0.742, "250 K": 0.827, "300 K": 0.886, "400 K": 0.959, "500 K": 0.999, "600 K": 1.02}}, "dielectric_response": {"method": "Perturbation theory in r²SCAN+rVV10 by our DFT code, on a shifted 2×2×2 mesh, with the ions' part from the harmonic modes at Γ. One soft mode can dominate that part in a cell.", "known_error": "These weren't themselves checked against measurements. In 356 oxide cells both constants were a median 2% above those of a method in VASP, whose static constant erred by about 25% against measured oxides. That one was 1.6 to 1.8 times too high for five of nine films with much La or Zr, and only 0.4 to 0.6 of the four highest measured constants, those of Nb₂O₅, SrTa₂O₆, LaLuO₃ and a bismuth borate.", "electronic_dielectric_constant": 4.35, "static_dielectric_constant": 20.6, "mean_born_charges_e": {"La": 4.32, "O": -2.48, "Si": 3.34, "Ti": 4.52, "Zr": 5.04}}, "run_times": ["r²SCAN+rVV10 relaxation, perturbation theory with a field and Allen–Feldman sums in our DFT code (98 atoms): 555 s on 16 vCPUs (AMD EPYC)."]}